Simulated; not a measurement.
{"formula": "MnPuO4(OH)2", "space_group": "Cm", "property": "relaxed structure and formation energy", "method": {"name": "r²SCAN+U (U = 1.7 eV on Mn and 1 eV on Pu)", "program": "dft", "known_error": "On 18 oxides and halides of Np and Pu in our tests, each left out of the fit of its elements' energies, it missed measured formation enthalpies by 0.04 eV per atom on average, but, partly against estimated enthalpies, it put some halides 0.05 to 0.27 too low."}, "notes": ["A learned potential took the relaxation's first steps, and DFT finished it. No distortion of lower symmetry was looked for, except any that an order of spins or orbitals brings, so the crystal may be unstable against one.", "The values with spin–orbit coupling rest on a further run, with no atom moved and the spins started along c. All the others leave it out.", "The hull is built from a list of measured and predicted phases of these elements, in the same method. Most of those were relaxed by a learned potential and then loosely by DFT, which in a few left the potential's cell as it was.", "The energies of the metals with a U, and of O₂, F₂ and Cl₂, each have a shift that is fitted to measured formation enthalpies.", "The density takes Pu's mass number as 244.", "The formation energy leaves out zero-point energy, which matters with so much hydrogen.", "A label such as O1 counts that element's sites, in the structure's order.", "The formation energy is relative to Mn's fitted energy, Pu's fitted energy, O₂'s fitted energy and H₂ molecules.", "Our list of phases has no other structure of this formula, so none was compared.", "The moments on plutonium are the spins alone, without the orbital moment, which opposes the spin and is usually as large or larger. The real moments on plutonium, and their order, may be quite different, or they may vanish.", "Plutonium has no stable isotope, so this crystal is radioactive.", "The formation energy isn't corrected for spin–orbit coupling.", "In our tests on oxides, the gap in r²SCAN with a U missed measured ones by 0.5 eV on average, and was about as often too wide as too narrow.", "r²SCAN+U can choose the wrong magnetic order, or give one to a crystal that really has none."], "caution": "Some of these results are doubtful; see the notes after them.", "values": {"formation_energy_eV_per_atom": -1.776, "energy_above_hull_meV_per_atom": 187, "band_gap_eV": 0.62, "gap_is_direct": false, "least_direct_gap_eV": 0.76, "density_g_per_cm3": 5.84, "volume_Å3_per_atom": 11.29, "magnetic_order": "ferromagnetic", "kind_of_order_is_decided_in_this_method": true, "net_moment_μB_per_formula_unit": 5.0, "band_gap_with_spin_orbit_eV": 0.59, "dimensions_of_bonding": 3, "is_polar": true, "nearest_neighbours_Å": {"O–H": 1.01, "Pu–O": 1.79, "Mn–O": 1.87}, "neighbours": {"Mn": "6 O (4 at 1.87 to 1.93 and 2 at 2.30 to 2.37 Å) [MnO₆ octahedron, uneven bonds, angles 85 to 95°]", "Pu": "6 O (2 at 1.79 to 1.80 and 4 at 2.07 to 2.21 Å, the nearest two 177° apart) [PuO₆ octahedron, uneven bonds, angles 85 to 94°]", "O1 and O2": "1 Pu at 1.79 to 1.80 Å and 1 Mn at 2.30 to 2.37 Å", "O3": "1 H at 1.01 Å, 1 Mn at 1.93 Å and 1 Pu at 2.21 Å", "O4": "1 H at 1.59 Å (bonded to another atom), 1 Mn at 1.87 Å and 1 Pu at 2.07 Å", "H": "1 O at 1.01 Å, facing 1 O at 1.59 Å (O–H···O 177°)"}, "shortest_distances_of_other_pairs_Å": {"Mn–Pu": 3.75}, "lowest_mixture_of_other_formulas": [{"formula": "H2O", "space_group": "Cmc2_1", "share_of_atoms": 0.3, "formation_energy_eV_per_atom": -1.094, "structure_is_from": "the Materials Project"}, {"formula": "MnO2", "space_group": "P4_2/mnm", "share_of_atoms": 0.3, "formation_energy_eV_per_atom": -1.836, "structure_is_from": "the Materials Project"}, {"formula": "PuO2", "space_group": "Fm-3m", "share_of_atoms": 0.3, "formation_energy_eV_per_atom": -3.613, "structure_is_from": "the Materials Project"}, {"formula": "O2", "share_of_atoms": 0.1}], "energy_above_that_mixture_meV_per_atom": 187}, "structure": {"cell": {"a": 8.939, "b": 5.68, "c": 5.183, "beta": 120.87}, "sites": [["Mn", "2a", 0, 0, 0], ["Pu", "2a", 0.4983, 0, 0.4719], ["O", "2a", 0.2805, 0, 0.4062], ["O", "2a", 0.72, 0, 0.561], ["O", "4b", 0.0836, 0.2357, 0.8351], ["O", "4b", 0.4207, 0.2634, 0.151], ["H", "4b", 0.2146, 0.2412, 0.9542]], "relaxed_in": "r²SCAN+U (U = 1.7 eV on Mn and 1 eV on Pu)", "before_relaxation": {"source": "a calculated one from the Alexandria database", "space_group": "Cm", "cell": {"a": 9.079, "b": 5.739, "c": 5.291, "beta": 121.65}, "sites": [["Mn", "2a", 0, 0, 0], ["Pu", "2a", 0.4986, 0, 0.4743], ["O", "2a", 0.2767, 0, 0.3994], ["O", "2a", 0.7256, 0, 0.5778], ["O", "4b", 0.0833, 0.2379, 0.836], ["O", "4b", 0.4241, 0.2597, 0.1583], ["H", "4b", 0.2148, 0.2413, 0.9577]]}}, "notes_on_the_results": {"notes": ["Through its 6 O, Mn shares corners with 6 Pu. Through its 6 O, Pu shares corners with 6 Mn.", "The gap depends on the magnetic order: on the k-points of the final runs in r²SCAN+U, an order with opposed spins at +13.5 meV per Mn or Pu atom has a gap about 0.5 eV wider than the given order's.", "Occupations of the d and f shells' natural orbitals, out of 1 for each spin, with U = 1.7 eV on Mn and 1 eV on Pu: Mn, majority 0.99 × 2, 0.98, 0.95, 0.47 and minority 0.27, 0.11, 0.10, 0.06 × 2; Pu, majority 0.99, 0.66, 0.41 × 2, 0.31 × 2, 0.17 and minority 0.57, 0.28, 0.26, 0.19, 0.18, 0.10, 0.00. These 5f orbitals are found without spin–orbit coupling, which would mix them, so the real states are combinations of them.", "The electrons with a U may settle in several states, and this is the lowest that a search found in this cell.", "The band gap is indirect, from the zone-boundary point k = (1, 0, 0) to the zone-boundary point k = (1, 0, −0.5). Both edges of the gap belong to the majority spin. The least direct gap within one spin lies at the zone-boundary point k = (1, 0, −0.5). Here k is in the reciprocal axes of the conventional cell."]}, "run_times": {"relaxation_and_ground_state": ["The learned potential PET-OMat, first guess at the structure, which DFT may not use (10 atoms): 9 s on 4 vCPUs (AMD EPYC).", "r²SCAN+U single point, 10 runs (10 atoms, spin-polarised): from 13 s (48 k-points, light settings) to 54 s (120 k-points, light settings) on 4 vCPUs (Intel Xeon), summing to 6.5 min.", "r²SCAN+U single point, 14 runs (spin-polarised): from 8 s (20 atoms, 64 k-points, light settings) to 54 s (20 atoms, 192 k-points) on 16 vCPUs, summing to 4.7 min.", "r²SCAN+U search for the lowest filling of the orbitals, 2 runs (10 atoms, 3×3×3 k-mesh, spin-polarised, light settings): 8 to 32 s each on 4 vCPUs (Intel Xeon).", "r²SCAN+U relaxation, 2 runs (spin-polarised, 7 steps): 2.1 min (10 atoms, 180 k-points) and 3.0 min (20 atoms, 40 k-points) on 16 vCPUs (Intel Xeon).", "r²SCAN+U single point with band energies, 3 runs (10 atoms, 384 k-points, spin-polarised): from 62 s (bands at 51 k-points) to 1.7 min (bands at 315 k-points) on 16 vCPUs (Intel Xeon), summing to 4.3 min.", "r²SCAN+U single point with band energies (10 atoms, 105 k-points, bands at 15 k-points, spin-polarised): 65 s on 4 vCPUs (Intel Xeon).", "r²SCAN+U+SOC single point with band energies (10 atoms, 105 k-points, bands at 15 k-points): 21 s on 16 vCPUs (AMD EPYC).", "Together these used 4.4 vCPU-hours."]}}